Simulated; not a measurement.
{"material": "amorphous Y₂O₃ on Ga₂AsP", "family": "amorphous insulators on silicon, germanium and other cubic channels", "design": {"channel": "Ga2AsP", "host": "Y", "guest": null, "share": 0.4, "nitrogen": 0}, "what": "one periodic stack of amorphous Y₂O₃ and Ga₂AsP(001), with two interfaces", "formula": "Ga48Y48As20O84P20", "method": "A stack is periodic, with two abrupt interfaces on Ga₂AsP(001), and has no native oxide, interlayer, hydrogen or fixed charge. Both of the channel's faces end in Ga. The insulator has just enough extra anions to take the electrons of the faces' cut bonds. The channel is an unstrained, ordered cell of eight atoms, and not a random alloy. The insulator was melted and quenched between the faces by the learned potential PET-MAD, with every mass set to 25 u, under restraints that keep the channel whole, its back bonds free of anions, the anions apart and the film unpolarised. Then r²SCAN relaxed it for up to about eight steps at one k-point, with the channel's inner planes held, and lined up the two sides by the potentials at their atoms. The insulator's edges are medians over 6 cells of the glass alone, which PET-MAD quenched and r²SCAN relaxed. They are from PBE0 with 1/ε∞ of exact exchange, in one snapshot of PET-MAD's zero-point and 300 K vibrations. The channel's edges are HSE06's at r²SCAN's lattice, with the valence edge raised as spin–orbit coupling raises r²SCAN's. The code is our DFT code, but for the channel's lattice and spin–orbit shift and the glass's ε∞, which are VASP's.", "check_against_measurements": {"summary": "This method failed its check, against internal photoemission from one group on 12 channels and photoemission from seven groups on silicon. Between channels, a change in the insulator's conduction edge over the channel's valence edge was 0.68 eV off (root mean square), where 0.5 was allowed and predicting no change gives 0.70. A change of insulator was 0.69 eV off for electrons, against 0.64, and 0.87 for holes, against 0.92. Without silica, both were about twice as far off as predicting no change. Against internal photoemission, the conduction edges of insulators other than silica lay 0.5 eV too low on silicon, on average, and 0.5 eV too high on germanium. Barriers for holes were 0.7 eV too high on average, and Al₂O₃'s and HfO₂'s on silicon 0.9 to 2.3 eV too high. Nine of the alloy channels weren't compared, SiGe among them. The channel's gap, which the barrier for electrons subtracts, is unchecked, as are the density, the permittivity and the bonds.", "properties": {}}, "caveats": ["The potential feels no long-range field, and it sets where the ions near the interface end up, and so the interface's dipole. Melting eight pairs again in r²SCAN moved their mean barriers by up to 0.7 eV, and the standard errors leave that out.", "A stack has a gap if r²SCAN gives it over 0.3 eV at its one k-point. The others are averaged in, and the mean is unsound if they are the majority.", "By our own rule, a cell is partly crystallised if its cations' strongest Bragg peak is over half a perfect crystal's. Glassy ones have 0.15 to 0.4 of it, and some lie between.", "The hybrid's gaps of these glasses can miss those of real films by about 2 eV either way. Silica's is 9.9 eV against a measured 8.9 (Afanas'ev and Stesmans, 2000)."], "this_stack": {"electron_barrier_ev": 1.504, "hole_barrier_ev": 2.145, "r2scan_gap_at_one_k_point_ev": 1.837}, "mean_of_all_stacks": {"electron_barrier_ev": 1.359, "hole_barrier_ev": 2.289, "percent_with_a_gap": 100.0}, "partly_crystallised": false, "strongest_bragg_peak_of_the_cations": 0.291, "mean_atom_of_the_channel_faces": {"bonds_to_insulator_anions": 1.875, "bonds_to_insulator_cations": 0.0, "bonds_along_the_face": 0.0, "share_with_under_four_bonds": 0.125}, "largest_force_left_ev_angstrom": 0.089, "quench_ps": 13.8, "structure_from_learned_potential": {"lattice_angstrom": [[11.115, 0.0, 0.0], [0.0, 11.115, 0.0], [0.0, 0.0, 32.705]], "sites_fractional": [["Ga", 0.0248, 0.0479, 0.4278], ["Ga", 0.2541, 0.2404, 0.4263], ["Ga", 0.9879, 0.4794, 0.4225], ["Ga", 0.2402, 0.8084, 0.4393], ["Ga", 0.4831, 0.9686, 0.4285], ["Ga", 0.7655, 0.2709, 0.4233], ["Ga", 0.5313, 0.5352, 0.4143], ["Ga", 0.7308, 0.7284, 0.4325], ["P", 0.1313, 0.3719, 0.3829], ["As", 0.383, 0.1186, 0.3843], ["P", 0.1269, 0.8959, 0.3855], ["As", 0.3573, 0.6396, 0.3901], ["P", 0.6246, 0.3754, 0.3809], ["As", 0.8762, 0.1321, 0.3815], ["P", 0.625, 0.8664, 0.3869], ["As", 0.879, 0.633, 0.385], ["Ga", 0.008, 0.2526, 0.3392], ["Ga", 0.2481, 0.0039, 0.3398], ["Ga", 0.0089, 0.7574, 0.3423], ["Ga", 0.2484, 0.5049, 0.3419], ["Ga", 0.5042, 0.2493, 0.3397], ["Ga", 0.7443, 0.9976, 0.3418], ["Ga", 0.4986, 0.7477, 0.3422], ["Ga", 0.7517, 0.5055, 0.3402], ["P", 0.125, 0.125, 0.2974], ["As", 0.375, 0.375, 0.2974], ["P", 0.125, 0.625, 0.2974], ["As", 0.375, 0.875, 0.2974], ["P", 0.625, 0.125, 0.2974], ["As", 0.875, 0.375, 0.2974], ["P", 0.625, 0.625, 0.2974], ["As", 0.875, 0.875, 0.2974], ["Ga", 0.0044, 0.0, 0.2549], ["Ga", 0.2456, 0.25, 0.2549], ["Ga", 0.0044, 0.5, 0.2549], ["Ga", 0.2456, 0.75, 0.2549], ["Ga", 0.5044, 0.0, 0.2549], ["Ga", 0.7456, 0.25, 0.2549], ["Ga", 0.5044, 0.5, 0.2549], ["Ga", 0.7456, 0.75, 0.2549], ["P", 0.125, 0.375, 0.2124], ["As", 0.375, 0.125, 0.2124], ["P", 0.125, 0.875, 0.2124], ["As", 0.375, 0.625, 0.2124], ["P", 0.625, 0.375, 0.2124], ["As", 0.875, 0.125, 0.2124], ["P", 0.625, 0.875, 0.2124], ["As", 0.875, 0.625, 0.2124], ["Ga", 0.0044, 0.25, 0.1699], ["Ga", 0.2456, 0.0, 0.1699], ["Ga", 0.0044, 0.75, 0.1699], ["Ga", 0.2456, 0.5, 0.1699], ["Ga", 0.5044, 0.25, 0.1699], ["Ga", 0.7456, 0.0, 0.1699], ["Ga", 0.5044, 0.75, 0.1699], ["Ga", 0.7456, 0.5, 0.1699], ["P", 0.125, 0.125, 0.1274], ["As", 0.375, 0.375, 0.1274], ["P", 0.125, 0.625, 0.1274], ["As", 0.375, 0.875, 0.1274], ["P", 0.625, 0.125, 0.1274], ["As", 0.875, 0.375, 0.1274], ["P", 0.625, 0.625, 0.1274], ["As", 0.875, 0.875, 0.1274], ["Ga", 0.0055, 0.9972, 0.0848], ["Ga", 0.2391, 0.2532, 0.085], ["Ga", 0.9994, 0.5058, 0.0828], ["Ga", 0.2464, 0.747, 0.0862], ["Ga", 0.5062, 0.0015, 0.0848], ["Ga", 0.7434, 0.2488, 0.0841], ["Ga", 0.5073, 0.4995, 0.0864], ["Ga", 0.753, 0.7439, 0.0817], ["P", 0.1142, 0.3756, 0.0402], ["As", 0.3782, 0.1368, 0.0455], ["P", 0.1256, 0.8657, 0.0414], ["As", 0.3761, 0.6219, 0.0452], ["P", 0.6167, 0.3733, 0.043], ["As", 0.8836, 0.1244, 0.0396], ["P", 0.6199, 0.8645, 0.0405], ["As", 0.887, 0.6268, 0.0315], ["Ga", 0.9815, 0.2818, 0.9915], ["Ga", 0.2686, 0.9885, 0.0094], ["Ga", 0.0658, 0.7214, 0.9864], ["Ga", 0.254, 0.4925, 0.0029], ["Ga", 0.4674, 0.2812, 0.9974], ["Ga", 0.7557, 0.98, 0.0051], ["Ga", 0.4677, 0.7613, 0.9983], ["Ga", 0.759, 0.4679, 0.0004], ["O", 0.0421, 0.2265, 0.9424], ["O", 0.259, 0.4652, 0.8845], ["O", 0.6017, 0.1037, 0.6259], ["O", 0.7574, 0.1564, 0.874], ["O", 0.0285, 0.7942, 0.5556], ["O", 0.8053, 0.7959, 0.476], ["O", 0.4339, 0.0177, 0.7074], ["Y", 0.05, 0.9705, 0.5291], ["Y", 0.7258, 0.1511, 0.6807], ["O", 0.3472, 0.3024, 0.6222], ["Y", 0.6001, 0.6109, 0.9101], ["O", 0.1341, 0.2669, 0.856], ["Y", 0.9541, 0.225, 0.5825], ["O", 0.074, 0.0733, 0.5933], ["O", 0.1432, 0.6132, 0.7488], ["O", 0.849, 0.1312, 0.6293], ["Y", 0.0107, 0.9335, 0.7696], ["O", 0.3793, 0.8746, 0.4601], ["O", 0.3219, 0.8599, 0.8872], ["Y", 0.4232, 0.1998, 0.7486], ["Y", 0.7784, 0.7619, 0.8034], ["Y", 0.1477, 0.6814, 0.685], ["Y", 0.936, 0.667, 0.6009], ["Y", 0.4351, 0.4421, 0.6663], ["O", 0.6759, 0.4885, 0.9534], ["O", 0.1877, 0.8502, 0.738], ["O", 0.9748, 0.3973, 0.6216], ["Y", 0.0799, 0.473, 0.8434], ["O", 0.0547, 0.5151, 0.4733], ["O", 0.6404, 0.3407, 0.6636], ["O", 0.4172, 0.8195, 0.5937], ["O", 0.6538, 0.7754, 0.7445], ["O", 0.1591, 0.947, 0.8168], ["O", 0.2931, 0.0191, 0.6346], ["Y", 0.5182, 0.6307, 0.7483], ["Y", 0.9737, 0.6932, 0.4977], ["Y", 0.4441, 0.9438, 0.5283], ["Y", 0.4361, 0.4596, 0.8345], ["Y", 0.6715, 0.375, 0.7416], ["O", 0.4644, 0.6844, 0.9493], ["O", 0.4258, 0.0587, 0.7958], ["O", 0.8762, 0.8432, 0.626], ["Y", 0.4782, 0.9643, 0.6431], ["O", 0.1321, 0.7948, 0.4792], ["O", 0.6882, 0.7431, 0.869], ["Y", 0.2655, 0.1485, 0.5849], ["Y", 0.5436, 0.2916, 0.5964], ["O", 0.6058, 0.5114, 0.794], ["Y", 0.2177, 0.836, 0.5967], ["O", 0.3378, 0.1569, 0.8881], ["O", 0.889, 0.5909, 0.8126], ["O", 0.9852, 0.0207, 0.8941], ["O", 0.5692, 0.9526, 0.8992], ["Y", 0.0235, 0.015, 0.9559], ["Y", 0.4014, 0.0091, 0.9261], ["Y", 0.7411, 0.9701, 0.597], ["O", 0.1326, 0.8625, 0.6569], ["O", 0.9078, 0.7734, 0.7501], ["O", 0.9361, 0.1178, 0.7965], ["O", 0.6294, 0.1594, 0.7464], ["Y", 0.2312, 0.2897, 0.9174], ["O", 0.8526, 0.2949, 0.7091], ["O", 0.5079, 0.4887, 0.6066], ["O", 0.1784, 0.6065, 0.9689], ["Y", 0.683, 0.2993, 0.9238], ["O", 0.86, 0.0425, 0.5479], ["Y", 0.763, 0.4605, 0.8357], ["O", 0.761, 0.538, 0.7212], ["O", 0.806, 0.9745, 0.6959], ["O", 0.6659, 0.9423, 0.8144], ["Y", 0.2309, 0.007, 0.7005], ["O", 0.4796, 0.6316, 0.681], ["Y", 0.5585, 0.6717, 0.6192], ["O", 0.8335, 0.3339, 0.9759], ["Y", 0.0047, 0.2324, 0.746], ["Y", 0.246, 0.4316, 0.7494], ["Y", 0.7895, 0.4191, 0.5095], ["O", 0.6039, 0.4243, 0.8778], ["O", 0.4471, 0.6401, 0.8672], ["O", 0.6353, 0.6002, 0.4501], ["O", 0.948, 0.9984, 0.473], ["O", 0.623, 0.3399, 0.5375], ["O", 0.0416, 0.0562, 0.7147], ["Y", 0.8179, 0.4564, 0.6611], ["Y", 0.546, 0.9401, 0.7574], ["O", 0.2174, 0.0585, 0.9612], ["Y", 0.2688, 0.1312, 0.8276], ["O", 0.061, 0.4036, 0.7773], ["O", 0.7523, 0.6197, 0.6309], ["O", 0.3394, 0.3728, 0.9744], ["O", 0.1221, 0.1679, 0.4534], ["Y", 0.498, 0.8336, 0.8513], ["O", 0.3906, 0.9009, 0.985], ["O", 0.4401, 0.793, 0.7857], ["O", 0.5417, 0.0388, 0.4759], ["O", 0.7758, 0.318, 0.7947], ["O", 0.856, 0.3969, 0.4439], ["O", 0.6299, 0.8433, 0.6461], ["O", 0.6347, 0.9246, 0.5441], ["O", 0.9333, 0.3021, 0.5224], ["O", 0.5394, 0.2065, 0.9541], ["Y", 0.7383, 0.1299, 0.8041], ["O", 0.2492, 0.9716, 0.5458], ["O", 0.4444, 0.1463, 0.5502], ["O", 0.9182, 0.3968, 0.8725], ["O", 0.7049, 0.2113, 0.4707], ["O", 0.1497, 0.6355, 0.6139], ["O", 0.2256, 0.2092, 0.735], ["O", 0.35, 0.3074, 0.8021], ["Y", 0.2459, 0.7396, 0.79], ["O", 0.4667, 0.3908, 0.7303], ["Y", 0.2887, 0.6607, 0.9065], ["Y", 0.7547, 0.0006, 0.4936], ["Y", 0.9586, 0.2018, 0.8692], ["Y", 0.1121, 0.3369, 0.4982], ["O", 0.1527, 0.307, 0.5627], ["Y", 0.7804, 0.7741, 0.688], ["Y", 0.168, 0.437, 0.6178], ["O", 0.9628, 0.6204, 0.679], ["O", 0.0597, 0.8179, 0.9409], ["Y", 0.9478, 0.5734, 0.7489], ["O", 0.3243, 0.3037, 0.4727], ["O", 0.9097, 0.8704, 0.834], ["O", 0.8135, 0.9662, 0.9546], ["O", 0.8767, 0.5764, 0.5416], ["Y", 0.5128, 0.2335, 0.4942], ["Y", 0.9749, 0.9913, 0.6534], ["O", 0.2377, 0.4817, 0.6812], ["Y", 0.078, 0.8578, 0.869], ["O", 0.1508, 0.6754, 0.8512], ["O", 0.3512, 0.5644, 0.7846], ["Y", 0.7603, 0.9466, 0.8873]]}, "structure_after_r2scan": {"lattice_angstrom": [[11.115, 0.0, 0.0], [0.0, 11.115, 0.0], [0.0, 0.0, 32.705]], "sites_fractional": [["Ga", 0.0155, 0.0453, 0.428], ["Ga", 0.2523, 0.2356, 0.4268], ["Ga", 0.9966, 0.4733, 0.4222], ["Ga", 0.2381, 0.8124, 0.4393], ["Ga", 0.4888, 0.9694, 0.4296], ["Ga", 0.7549, 0.2929, 0.4192], ["Ga", 0.5266, 0.5344, 0.4123], ["Ga", 0.7355, 0.7173, 0.4302], ["P", 0.1346, 0.3668, 0.3818], ["As", 0.3865, 0.1181, 0.3849], ["P", 0.1245, 0.899, 0.3852], ["As", 0.3533, 0.6413, 0.3899], ["P", 0.6224, 0.3871, 0.3747], ["As", 0.8662, 0.1357, 0.3835], ["P", 0.6277, 0.8643, 0.3871], ["As", 0.8863, 0.6282, 0.3843], ["Ga", 0.0048, 0.2491, 0.34], ["Ga", 0.2491, 0.0047, 0.3402], ["Ga", 0.0109, 0.7589, 0.3421], ["Ga", 0.2478, 0.5041, 0.3416], ["Ga", 0.5037, 0.2484, 0.3389], ["Ga", 0.7438, 0.998, 0.3422], ["Ga", 0.4991, 0.7475, 0.3426], ["Ga", 0.7556, 0.5107, 0.338], ["P", 0.125, 0.125, 0.2974], ["As", 0.375, 0.375, 0.2974], ["P", 0.125, 0.625, 0.2974], ["As", 0.375, 0.875, 0.2974], ["P", 0.625, 0.125, 0.2974], ["As", 0.875, 0.375, 0.2974], ["P", 0.625, 0.625, 0.2974], ["As", 0.875, 0.875, 0.2974], ["Ga", 0.0044, 0.0, 0.2549], ["Ga", 0.2456, 0.25, 0.2549], ["Ga", 0.0044, 0.5, 0.2549], ["Ga", 0.2456, 0.75, 0.2549], ["Ga", 0.5044, 0.0, 0.2549], ["Ga", 0.7456, 0.25, 0.2549], ["Ga", 0.5044, 0.5, 0.2549], ["Ga", 0.7456, 0.75, 0.2549], ["P", 0.125, 0.375, 0.2124], ["As", 0.375, 0.125, 0.2124], ["P", 0.125, 0.875, 0.2124], ["As", 0.375, 0.625, 0.2124], ["P", 0.625, 0.375, 0.2124], ["As", 0.875, 0.125, 0.2124], ["P", 0.625, 0.875, 0.2124], ["As", 0.875, 0.625, 0.2124], ["Ga", 0.0044, 0.25, 0.1699], ["Ga", 0.2456, 0.0, 0.1699], ["Ga", 0.0044, 0.75, 0.1699], ["Ga", 0.2456, 0.5, 0.1699], ["Ga", 0.5044, 0.25, 0.1699], ["Ga", 0.7456, 0.0, 0.1699], ["Ga", 0.5044, 0.75, 0.1699], ["Ga", 0.7456, 0.5, 0.1699], ["P", 0.125, 0.125, 0.1274], ["As", 0.375, 0.375, 0.1274], ["P", 0.125, 0.625, 0.1274], ["As", 0.375, 0.875, 0.1274], ["P", 0.625, 0.125, 0.1274], ["As", 0.875, 0.375, 0.1274], ["P", 0.625, 0.625, 0.1274], ["As", 0.875, 0.875, 0.1274], ["Ga", 0.0058, 0.9957, 0.0845], ["Ga", 0.2415, 0.2503, 0.0848], ["Ga", 0.0011, 0.5038, 0.0826], ["Ga", 0.2463, 0.7461, 0.086], ["Ga", 0.5072, 0.9998, 0.0844], ["Ga", 0.7425, 0.2484, 0.0839], ["Ga", 0.508, 0.4991, 0.0865], ["Ga", 0.753, 0.7435, 0.0815], ["P", 0.1139, 0.3689, 0.0408], ["As", 0.3804, 0.1344, 0.0445], ["P", 0.1252, 0.8639, 0.0411], ["As", 0.3723, 0.6158, 0.0452], ["P", 0.6167, 0.3733, 0.043], ["As", 0.8784, 0.1196, 0.0397], ["P", 0.6156, 0.8592, 0.0399], ["As", 0.8882, 0.6255, 0.0316], ["Ga", 0.9794, 0.272, 0.993], ["Ga", 0.2678, 0.9865, 0.0087], ["Ga", 0.0669, 0.716, 0.9865], ["Ga", 0.2525, 0.4838, 0.0025], ["Ga", 0.4711, 0.2791, 0.9963], ["Ga", 0.7514, 0.9748, 0.0042], ["Ga", 0.4614, 0.7533, 0.9975], ["Ga", 0.7606, 0.4674, 0.0005], ["O", 0.0374, 0.2144, 0.9439], ["O", 0.2498, 0.452, 0.8847], ["O", 0.5939, 0.0814, 0.6279], ["O", 0.7533, 0.1373, 0.8736], ["O", 0.0295, 0.7737, 0.5557], ["O", 0.8097, 0.7721, 0.4763], ["O", 0.4252, 0.9985, 0.7079], ["Y", 0.0467, 0.9507, 0.5282], ["Y", 0.721, 0.1327, 0.6813], ["O", 0.3363, 0.2838, 0.6235], ["Y", 0.5924, 0.6011, 0.9101], ["O", 0.1293, 0.2525, 0.8566], ["Y", 0.9454, 0.2046, 0.5821], ["O", 0.0667, 0.0528, 0.5931], ["O", 0.1352, 0.5942, 0.7488], ["O", 0.8415, 0.1104, 0.629], ["Y", 0.003, 0.9168, 0.7697], ["O", 0.3775, 0.8809, 0.4602], ["O", 0.3148, 0.8486, 0.8851], ["Y", 0.4162, 0.1816, 0.7484], ["Y", 0.7733, 0.7465, 0.8034], ["Y", 0.1393, 0.661, 0.6851], ["Y", 0.9306, 0.6471, 0.6006], ["Y", 0.4246, 0.4268, 0.6664], ["O", 0.6818, 0.4878, 0.9524], ["O", 0.1767, 0.8331, 0.7389], ["O", 0.9669, 0.3753, 0.6216], ["Y", 0.0708, 0.457, 0.8445], ["O", 0.0658, 0.5041, 0.473], ["O", 0.6336, 0.3211, 0.6636], ["O", 0.4095, 0.8012, 0.5938], ["O", 0.6475, 0.7575, 0.7447], ["O", 0.1509, 0.9395, 0.8164], ["O", 0.2856, 0.9999, 0.6351], ["Y", 0.5109, 0.6144, 0.7485], ["Y", 0.9786, 0.6718, 0.4981], ["Y", 0.4389, 0.9312, 0.5295], ["Y", 0.4291, 0.445, 0.8353], ["Y", 0.6634, 0.3584, 0.7414], ["O", 0.4539, 0.6749, 0.9487], ["O", 0.4231, 0.0433, 0.7964], ["O", 0.87, 0.8223, 0.6261], ["Y", 0.4696, 0.9423, 0.6441], ["O", 0.1279, 0.7925, 0.4785], ["O", 0.6818, 0.727, 0.8676], ["Y", 0.2573, 0.1297, 0.5859], ["Y", 0.5376, 0.2686, 0.5999], ["O", 0.5968, 0.4943, 0.7937], ["Y", 0.2105, 0.8173, 0.5969], ["O", 0.3353, 0.1452, 0.8886], ["O", 0.883, 0.5741, 0.8126], ["O", 0.9816, 0.0086, 0.8938], ["O", 0.5645, 0.9345, 0.899], ["Y", 0.0212, 0.0065, 0.9556], ["Y", 0.3951, 0.9922, 0.9245], ["Y", 0.7324, 0.9476, 0.5989], ["O", 0.1256, 0.8426, 0.6573], ["O", 0.9017, 0.7546, 0.7496], ["O", 0.9251, 0.1029, 0.7959], ["O", 0.622, 0.1422, 0.7457], ["Y", 0.2246, 0.2738, 0.9186], ["O", 0.8463, 0.2781, 0.7092], ["O", 0.4975, 0.4697, 0.6069], ["O", 0.1754, 0.5977, 0.9688], ["Y", 0.6934, 0.2965, 0.9242], ["O", 0.8539, 0.0105, 0.5486], ["Y", 0.7537, 0.4473, 0.8354], ["O", 0.7526, 0.5214, 0.7206], ["O", 0.7979, 0.9542, 0.695], ["O", 0.6601, 0.9248, 0.8137], ["Y", 0.2226, 0.9881, 0.7012], ["O", 0.4723, 0.615, 0.6809], ["Y", 0.5517, 0.6525, 0.6184], ["O", 0.8363, 0.3342, 0.9768], ["Y", 0.9988, 0.2148, 0.746], ["Y", 0.2393, 0.4131, 0.75], ["Y", 0.7778, 0.3994, 0.5093], ["O", 0.5992, 0.4153, 0.8786], ["O", 0.4387, 0.6268, 0.8665], ["O", 0.6312, 0.5988, 0.4475], ["O", 0.9403, 0.99, 0.4727], ["O", 0.6276, 0.3113, 0.5438], ["O", 0.0334, 0.0389, 0.7145], ["Y", 0.8108, 0.4372, 0.6609], ["Y", 0.5403, 0.9224, 0.7571], ["O", 0.2161, 0.0524, 0.9599], ["Y", 0.2658, 0.1177, 0.8283], ["O", 0.054, 0.3848, 0.7782], ["O", 0.7454, 0.599, 0.6296], ["O", 0.3381, 0.3651, 0.9735], ["O", 0.1179, 0.1615, 0.4521], ["Y", 0.4925, 0.8188, 0.8503], ["O", 0.386, 0.8935, 0.9845], ["O", 0.4325, 0.7765, 0.7849], ["O", 0.5577, 0.0346, 0.477], ["O", 0.7638, 0.3021, 0.7951], ["O", 0.8662, 0.3929, 0.4437], ["O", 0.623, 0.8223, 0.646], ["O", 0.6272, 0.8941, 0.5457], ["O", 0.9226, 0.2803, 0.5215], ["O", 0.5523, 0.2067, 0.955], ["Y", 0.7263, 0.1148, 0.8048], ["O", 0.2441, 0.9531, 0.5462], ["O", 0.4372, 0.1253, 0.5525], ["O", 0.9064, 0.3767, 0.8723], ["O", 0.6631, 0.2816, 0.4646], ["O", 0.1414, 0.6146, 0.614], ["O", 0.2182, 0.1919, 0.7353], ["O", 0.3451, 0.2913, 0.8019], ["Y", 0.2388, 0.7205, 0.79], ["O", 0.4589, 0.3724, 0.7297], ["Y", 0.2799, 0.6472, 0.906], ["Y", 0.7516, 0.9557, 0.4961], ["Y", 0.9524, 0.183, 0.865], ["Y", 0.1017, 0.3213, 0.4986], ["O", 0.1426, 0.287, 0.5628], ["Y", 0.7727, 0.7529, 0.6881], ["Y", 0.1593, 0.4165, 0.6184], ["O", 0.9554, 0.5985, 0.6784], ["O", 0.0628, 0.8087, 0.9401], ["Y", 0.9404, 0.5547, 0.7491], ["O", 0.3196, 0.2908, 0.4747], ["O", 0.9055, 0.8556, 0.8337], ["O", 0.8128, 0.9513, 0.9547], ["O", 0.877, 0.5583, 0.5407], ["Y", 0.5051, 0.2265, 0.497], ["Y", 0.9683, 0.9712, 0.6531], ["O", 0.2288, 0.4633, 0.6815], ["Y", 0.0757, 0.8472, 0.8687], ["O", 0.1438, 0.6618, 0.8504], ["O", 0.344, 0.5469, 0.7847], ["Y", 0.7561, 0.9321, 0.8875]]}, "definitions": "The barrier for holes is the channel's valence edge less the insulator's, and that for electrons is the insulator's conduction edge less the channel's. By our own rule, the glass's valence edge passes over one filled level for every 20 anions, which in oxides usually puts it 0.2 to 0.7 eV under the highest, and with nitrogen can put it further. Its conduction edge passes over up to as many empty levels that are spread over fewer than ten atoms.", "run_times": ["r²SCAN and HSE06 on the channel's crystal in our DFT code (8 atoms): 49 s on 16 vCPUs (AMD EPYC).", "melt, quench and vibrations of the glass with PET-MAD, 6 runs (100 atoms): 794 to 1,457 s each on 4 vCPUs (AMD EPYC, Intel Xeon).", "r²SCAN relaxation of the glass in our DFT code, 6 runs (100 atoms): 71 to 793 s each on 16 vCPUs (AMD EPYC, Intel Xeon).", "levels of the glass in our DFT code, once with HSE06 and twice with dielectric-dependent PBE0, 6 runs (100 atoms): 268 to 374 s each on 16 vCPUs (AMD EPYC, Intel Xeon).", "melt and quench of the insulator on the channel with PET-MAD, 10 runs (220 atoms): 635 to 1,402 s each on 16 vCPUs (AMD EPYC, Intel Xeon).", "r²SCAN relaxation of the stack in our DFT code, 10 runs (220 atoms): 168 to 568 s each on 16 vCPUs (AMD EPYC, Intel Xeon)."]}